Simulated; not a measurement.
{"formula": "La4RuRh2", "space_group": "C2/m", "property": "plasma frequency and Fermi velocity", "method": {"name": "r²SCAN", "program": "The DFT code and BoltzTraP2 26.3.1", "known_error": "In our tests on 28 metals, its plasma frequencies missed the measured ones by 13% in the median and were mostly too high, most of all in the magnets Fe and FeSn, at 1.7 and 2.6 times the measured."}, "notes": ["BoltzTraP2 interpolated the bands from 2333 irreducible k-points. The sums over the Fermi surface are at 300 K, without spin–orbit coupling. The plasma frequency is Drude's, unscreened. All electrons are taken to have one mean free path λ, which isn't calculated. Correlations that make electrons heavier are left out."], "values": {"plasma_frequency_eV": 2.61, "rms_fermi_velocity_1e5_m_per_s": 3.71, "resistivity_times_mean_free_path_1e-16_ohm_m2": 29.1, "lowest_plasma_frequency_eV": 2.15, "highest_plasma_frequency_eV": 3.13, "resistivity_times_mean_free_path_along_best_axis_1e-16_ohm_m2": 20.7, "resistivity_times_mean_free_path_along_worst_axis_1e-16_ohm_m2": 42.1}, "structure": {"cell": {"a": 11.754, "b": 4.321, "c": 8.951, "beta": 127.8}, "sites": [["La", "4i", 0.0803, 0, 0.3781], ["La", "4i", 0.3122, 0, 0.9098], ["Ru", "2a", 0, 0, 0], ["Rh", "4i", 0.3389, 0, 0.3544]], "relaxed_in": "r²SCAN", "starting_structure": "a calculated one from the Alexandria database"}, "ground_state": {"method": "r²SCAN", "program": "dft", "energy_above_hull_meV_per_atom": 38, "magnetic_order": "none"}, "notes_on_the_results": {"notes": ["The plasma frequency is 3.13 eV along b, 2.45 at 6° from the normal to the ab plane and 2.15 at 6° from a, with a root mean square of 2.61. On their own k-mesh, these sums have 0.49 states per eV and atom at the Fermi level.", "The resistivity times λ is 20.7 × 10⁻¹⁶ Ω m² along b, 32.1 at 6° from the normal to the ab plane and 42.1 at 6° from a, with a harmonic mean of 29.1."]}, "run_times": {"this_property": ["r²SCAN single point with band energies, 8 runs (7 atoms, 288 k-points): from 16 s (bands at 320 k-points) to 33 s (bands at 1,166 k-points) on 16 vCPUs (AMD EPYC), summing to 3.2 min.", "BoltzTraP2, band interpolation and Boltzmann transport, 4 runs (7 atoms, 4 bands): from 3 s (128 irreducible k-points) to 22 s (2,333 irreducible k-points) on 4 vCPUs (AMD EPYC), summing to 33 s.", "Together these used 53 vCPU-minutes."]}}